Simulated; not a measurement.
{"material": "Ag(001) on Ta-ended TaN(0001) (ε-TaN structure)", "family": "metal films on conducting carbides and nitrides", "design": {"metal": "Ag(001)", "substrate": "epsilon-TaN(0001):Ta"}, "interface": "Ag(001) on Ta-ended TaN(0001) (ε-TaN structure)", "metal_structure": "fcc", "model": "A clean film on a clean face, at 0 K. It is strained to a common cell with at least six of its atoms to a layer, and never to a smaller one or a multiple of that, even where the two lattices match, so it usually meets the face at many different sites. The work of adhesion is the work to part them, or twice the metal's surface energy if that is less. The contact angle follows from it by the Young–Dupré equation.", "method": "r²SCAN+rVV10 with PAW at 450 eV, in the DFT code. The learned potential PET-MAD searched for the face's reconstruction and the film's placing, and DFT relaxed the lowest that it found, with the ceramic's lower half held and the film's outer layers rigid. There is no dipole correction. Each material's crystal and surface energy, and an insulator's band edges, were calculated once beforehand, and aren't among this design's timed runs.", "check_against_measurements": {"summary": "The work of adhesion was compared with published wetting, mostly read at second hand (Samsonov 1980, Xiao 1996, Nicholas 1998, Frage 2002, and others). Nearly all is of liquid drops, whose works were divided by 0.78, the median ratio of the liquids' measured tensions to the calculated surface energies. Only six pairs on these crystals were scored, too few for a verdict. Changes between Ag, Cu, Co and Ni on TiN were 0.89 J/m² off, against 1.68 for predicting none. The one change of substrate was 2.7 J/m² off, against a single doubtful angle for Co on ZrN, so the least change is supported only for a change of metal. On TiN and TiC, Ag, Cu, Co and Sn came out 0.5 to 1.2 J/m² too high. Pairs that reacted in the laboratory or were disputed were left out, though some are allowed here, such as Co on TiC. The angle was not scored, and the height is unchecked. Those six are all on the rock salt structure. Two that were found later, Cu on Mo₂C and Ag on Ti₂SnC, were missed by 0.1 and 0.2 J/m². The second was calculated to wet fully, so its value is just twice silver's surface energy. The other structures are unchecked, as are films of Sb, Bi and compounds.", "properties": {"work of adhesion": {"bar": "missed, with an error in a change of 1.30 J/m² where at most 0.45 was allowed, on 4 independent changes where 8 were needed", "least_change_taken_as_resolved": "1.5 J/m²"}}}, "warnings": ["This face's ending names its highest atoms, or an ionic crystal's highest cation, which needn't make up its whole outer plane."], "caution": "Some of these results are doubtful; see the notes after them.", "work_of_adhesion_J_per_m2": 2.59, "work_to_part_J_per_m2": 3.51, "work_to_part_before_sides_relax_J_per_m2": 3.78, "work_to_part_by_PET_MAD_J_per_m2": 3.22, "contact_angle_degrees": 0, "metal_surface_energy_J_per_m2": 1.29, "ceramic_surface_energy_mean_of_both_faces_J_per_m2": 3.96, "first_layer_above_highest_ceramic_atom_angstrom": 2.18, "first_layer_to_nearest_ceramic_atom": {"Ag–Ta": {"least_angstrom": 2.66, "mean_angstrom": 2.75}, "Ag–N": {"least_angstrom": 3.34, "mean_angstrom": 3.76}}, "in_the_top_angstrom_of_a_cell_of_the_bare_face": "2 Ta", "area_angstrom2": 116.6, "film_principal_strains": [-0.0137, -0.051], "angle_as_laid_between_film_shortest_in_plane_bond_and_face_shortest_repeat_degrees": 12.2, "k_mesh": [3, 2, 1], "crystals": ["TaN is indexed in P-62m, with a = 5.189 Å, c = 2.904 Å, as DFT relaxed it. It started from the Crystallography Open Database's entry 2106407, which PET-MAD relaxed first."], "structure_relaxed_by_PET_MAD": {"cell_angstrom": [[0.0, 8.988, 0.0], [-12.972, 4.494, 0.0], [0.0, 0.0, 26.872]], "elements": ["Ta", "Ta", "Ta", "Ta", "Ta", "N", "N", "N", "N", "N", "N", "N", "N", "N", "N", "N", "N", "N", "N", "N", "Ta", "Ta", "Ta", "Ta", "Ta", "Ta", "Ta", "Ta", "Ta", "Ta", "Ta", "Ta", "Ta", "Ta", "Ta", "N", "N", "N", "N", "N", "N", "N", "N", "N", "N", "N", "N", "N", "N", "N", "Ta", "Ta", "Ta", "Ta", "Ta", "Ta", "Ta", "Ta", "Ta", "Ta", "Ta", "Ta", "Ta", "Ta", "Ta", "N", "N", "N", "N", "N", "N", "N", "N", "N", "N", "N", "N", "N", "N", "N", "Ta", "Ta", "Ta", "Ta", "Ta", "Ta", "Ta", "Ta", "Ta", "Ta", "Ag", "Ag", "Ag", "Ag", "Ag", "Ag", "Ag", "Ag", "Ag", "Ag", "Ag", "Ag", "Ag", "Ag", "Ag", "Ag", "Ag", "Ag", "Ag", "Ag", "Ag", "Ag", "Ag", "Ag", "Ag", "Ag", "Ag", "Ag", "Ag", "Ag", "Ag", "Ag", "Ag", "Ag", "Ag", "Ag", "Ag", "Ag", "Ag", "Ag", "Ag", "Ag", "Ag", "Ag", "Ag", "Ag", "Ag", "Ag", "Ag", "Ag", "Ag", "Ag", "Ag", "Ag", "Ag", "Ag", "Ag", "Ag", "Ag", "Ag"], "positions_angstrom": [[-7.784, 4.494, 5.5], [-10.378, 8.987, 5.5], [-0.0, 8.987, 5.5], [-2.595, 4.494, 5.5], [-5.189, 8.987, 5.5], [-5.851, 4.494, 5.515], [-8.445, 8.987, 5.515], [-11.04, 4.494, 5.515], [-0.662, 4.494, 5.515], [-3.256, 8.987, 5.515], [-6.156, 7.313, 5.515], [-8.75, 11.807, 5.515], [-11.345, 7.313, 5.515], [-0.967, 7.313, 5.515], [-3.562, 2.819, 5.515], [-8.75, 6.168, 5.515], [-11.345, 10.662, 5.515], [-0.967, 1.674, 5.515], [-3.561, 6.168, 5.515], [-6.156, 10.662, 5.515], [-7.784, 7.49, 6.701], [-10.378, 11.983, 6.701], [-0.0, 2.996, 6.701], [-2.595, 7.49, 6.701], [-5.189, 2.996, 6.701], [-5.189, 5.992, 6.701], [-7.784, 10.486, 6.701], [-10.378, 5.992, 6.701], [-0.0, 5.992, 6.701], [-2.595, 1.498, 6.701], [-7.784, 4.494, 8.281], [-10.378, 8.988, 8.281], [0.0, 0.0, 8.281], [-2.594, 4.494, 8.281], [-5.189, 8.988, 8.281], [-5.746, 4.494, 8.281], [-8.34, 8.988, 8.281], [-10.935, 4.494, 8.281], [-0.557, 4.494, 8.281], [-3.151, 8.988, 8.281], [-6.208, 7.223, 8.281], [-8.802, 11.717, 8.281], [-11.397, 7.223, 8.281], [-1.019, 7.223, 8.281], [-3.613, 2.729, 8.281], [-8.802, 6.259, 8.281], [-11.397, 10.752, 8.281], [-1.019, 1.765, 8.281], [-3.613, 6.259, 8.281], [-6.208, 10.752, 8.281], [-7.784, 7.477, 9.73], [-10.378, 11.992, 9.722], [-0.0, 3.01, 9.732], [-2.596, 7.486, 9.719], [-5.197, 2.984, 9.716], [-5.188, 5.98, 9.732], [-7.789, 10.473, 9.718], [-10.382, 6.004, 9.731], [0.002, 6.002, 9.728], [-2.593, 1.496, 9.704], [-7.779, 4.492, 11.267], [-10.375, 9.004, 11.278], [-0.003, 9.011, 11.264], [-2.604, 4.483, 11.23], [-5.193, 8.955, 11.261], [-5.752, 4.453, 11.214], [-8.351, 8.945, 11.195], [-10.953, 4.521, 11.191], [-0.578, 4.546, 11.21], [-3.171, 8.987, 11.162], [-6.186, 7.196, 11.21], [-8.786, 11.73, 11.183], [-11.418, 7.272, 11.219], [-1.017, 7.258, 11.189], [-3.624, 2.722, 11.143], [-8.813, 6.237, 11.216], [-11.374, 10.764, 11.203], [-1.014, 1.775, 11.186], [-3.599, 6.243, 11.194], [-6.224, 10.69, 11.171], [-7.745, 7.404, 12.622], [-10.346, 12.033, 12.595], [-13.05, 7.546, 12.619], [-2.61, 7.522, 12.582], [-5.216, 2.887, 12.581], [-5.172, 5.92, 12.624], [-7.817, 10.441, 12.577], [-10.438, 6.028, 12.619], [0.02, 6.084, 12.611], [-2.617, 1.508, 12.548], [-15.961, 17.706, 14.059], [-14.493, 15.369, 15.038], [-13.963, 12.388, 14.843], [-13.495, 18.426, 15.04], [-19.309, 20.047, 15.072], [-18.572, 17.315, 15.081], [-17.151, 14.333, 14.754], [-16.612, 20.401, 15.06], [-22.43, 21.915, 14.576], [-21.84, 19.096, 14.893], [-21.262, 16.365, 14.883], [-19.814, 22.793, 14.907], [-11.817, 16.156, 15.056], [-24.392, 17.919, 14.854], [-23.955, 24.142, 14.907], [-14.938, 19.693, 17.177], [-13.997, 17.002, 17.294], [-13.008, 14.341, 17.147], [-12.381, 11.638, 17.153], [-18.256, 21.704, 17.138], [-17.566, 18.87, 17.218], [-16.587, 16.21, 16.971], [-15.624, 13.492, 17.069], [-21.82, 23.465, 17.048], [-20.914, 20.858, 17.154], [-20.237, 18.083, 17.16], [-19.206, 15.404, 17.135], [-24.368, 22.466, 17.169], [-23.407, 19.79, 17.236], [-22.788, 17.086, 17.143], [-15.746, 17.993, 19.334], [-14.881, 15.296, 19.334], [-14.016, 12.6, 19.334], [-13.151, 18.892, 19.334], [-19.205, 19.79, 19.334], [-18.34, 17.094, 19.334], [-17.476, 14.398, 19.334], [-16.611, 20.689, 19.334], [-22.664, 21.588, 19.334], [-21.8, 18.892, 19.334], [-20.935, 16.195, 19.334], [-20.07, 22.487, 19.334], [-12.286, 16.195, 19.334], [-24.394, 17.993, 19.334], [-23.529, 24.284, 19.334], [-14.881, 19.79, 21.372], [-14.016, 17.094, 21.372], [-13.151, 14.398, 21.372], [-12.286, 11.702, 21.372], [-18.34, 21.588, 21.372], [-17.475, 18.892, 21.372], [-16.611, 16.195, 21.372], [-15.746, 13.499, 21.372], [-21.8, 23.385, 21.372], [-20.935, 20.689, 21.372], [-20.07, 17.993, 21.372], [-19.205, 15.296, 21.372], [-24.394, 22.487, 21.372], [-23.529, 19.79, 21.372], [-22.664, 17.094, 21.372]]}, "structure_relaxed_by_DFT": {"cell_angstrom": [[0.0, 8.988, 0.0], [-12.972, 4.494, 0.0], [0.0, 0.0, 26.872]], "elements": ["Ta", "Ta", "Ta", "Ta", "Ta", "N", "N", "N", "N", "N", "N", "N", "N", "N", "N", "N", "N", "N", "N", "N", "Ta", "Ta", "Ta", "Ta", "Ta", "Ta", "Ta", "Ta", "Ta", "Ta", "Ta", "Ta", "Ta", "Ta", "Ta", "N", "N", "N", "N", "N", "N", "N", "N", "N", "N", "N", "N", "N", "N", "N", "Ta", "Ta", "Ta", "Ta", "Ta", "Ta", "Ta", "Ta", "Ta", "Ta", "Ta", "Ta", "Ta", "Ta", "Ta", "N", "N", "N", "N", "N", "N", "N", "N", "N", "N", "N", "N", "N", "N", "N", "Ta", "Ta", "Ta", "Ta", "Ta", "Ta", "Ta", "Ta", "Ta", "Ta", "Ag", "Ag", "Ag", "Ag", "Ag", "Ag", "Ag", "Ag", "Ag", "Ag", "Ag", "Ag", "Ag", "Ag", "Ag", "Ag", "Ag", "Ag", "Ag", "Ag", "Ag", "Ag", "Ag", "Ag", "Ag", "Ag", "Ag", "Ag", "Ag", "Ag", "Ag", "Ag", "Ag", "Ag", "Ag", "Ag", "Ag", "Ag", "Ag", "Ag", "Ag", "Ag", "Ag", "Ag", "Ag", "Ag", "Ag", "Ag", "Ag", "Ag", "Ag", "Ag", "Ag", "Ag", "Ag", "Ag", "Ag", "Ag", "Ag", "Ag"], "positions_angstrom": [[-7.784, 4.494, 5.5], [-10.378, 8.987, 5.5], [-0.0, 8.987, 5.5], [-2.595, 4.494, 5.5], [-5.189, 8.987, 5.5], [-5.851, 4.494, 5.515], [-8.445, 8.987, 5.515], [-11.04, 4.494, 5.515], [-0.662, 4.494, 5.515], [-3.256, 8.987, 5.515], [-6.156, 7.313, 5.515], [-8.75, 11.807, 5.515], [-11.345, 7.313, 5.515], [-0.967, 7.313, 5.515], [-3.562, 2.819, 5.515], [-8.75, 6.168, 5.515], [-11.345, 10.662, 5.515], [-0.967, 1.674, 5.515], [-3.561, 6.168, 5.515], [-6.156, 10.662, 5.515], [-7.784, 7.49, 6.701], [-10.378, 11.983, 6.701], [-0.0, 2.996, 6.701], [-2.595, 7.49, 6.701], [-5.189, 2.996, 6.701], [-5.189, 5.992, 6.701], [-7.784, 10.486, 6.701], [-10.378, 5.992, 6.701], [-0.0, 5.992, 6.701], [-2.595, 1.498, 6.701], [-7.784, 4.494, 8.281], [-10.378, 8.988, 8.281], [0.0, 0.0, 8.281], [-2.594, 4.494, 8.281], [-5.189, 8.988, 8.281], [-5.746, 4.494, 8.281], [-8.34, 8.988, 8.281], [-10.935, 4.494, 8.281], [-0.557, 4.494, 8.281], [-3.151, 8.988, 8.281], [-6.208, 7.223, 8.281], [-8.802, 11.717, 8.281], [-11.397, 7.223, 8.281], [-1.019, 7.223, 8.281], [-3.613, 2.729, 8.281], [-8.802, 6.259, 8.281], [-11.397, 10.752, 8.281], [-1.019, 1.765, 8.281], [-3.613, 6.259, 8.281], [-6.208, 10.752, 8.281], [-7.778, 7.477, 9.719], [-10.373, 11.99, 9.709], [0.004, 3.008, 9.722], [-2.592, 7.488, 9.703], [-5.194, 2.987, 9.704], [-5.191, 5.985, 9.72], [-7.783, 10.474, 9.706], [-10.384, 6.001, 9.715], [0.007, 6.005, 9.716], [-2.59, 1.494, 9.697], [-7.782, 4.494, 11.226], [-10.373, 9.004, 11.242], [0.008, 9.005, 11.232], [-2.587, 4.488, 11.185], [-5.185, 8.97, 11.244], [-5.757, 4.471, 11.177], [-8.344, 8.952, 11.152], [-10.944, 4.505, 11.157], [-0.562, 4.536, 11.172], [-3.162, 8.981, 11.145], [-6.181, 7.205, 11.199], [-8.776, 11.725, 11.146], [-11.414, 7.261, 11.182], [-1.006, 7.254, 11.154], [-3.613, 2.728, 11.122], [-8.808, 6.243, 11.179], [-11.371, 10.764, 11.176], [-1.003, 1.772, 11.169], [-3.602, 6.237, 11.142], [-6.208, 10.712, 11.159], [-7.745, 7.426, 12.6], [-10.318, 12.012, 12.569], [-13.038, 7.556, 12.607], [-2.608, 7.483, 12.546], [-5.174, 2.943, 12.553], [-5.138, 5.93, 12.606], [-7.805, 10.418, 12.553], [-10.423, 6.018, 12.564], [0.019, 6.065, 12.588], [-2.602, 1.514, 12.534], [-15.828, 17.842, 13.978], [-14.686, 15.383, 15.027], [-14.068, 12.515, 14.769], [-13.405, 18.584, 15.058], [-19.369, 19.903, 15.008], [-18.407, 17.259, 15.07], [-17.415, 14.248, 14.528], [-16.694, 20.458, 15.002], [-22.796, 21.972, 14.113], [-21.948, 19.1, 14.857], [-21.093, 16.448, 14.776], [-20.1, 22.604, 14.924], [-11.992, 16.134, 15.062], [-24.524, 17.957, 14.7], [-23.849, 24.272, 14.938], [-14.964, 19.757, 17.086], [-14.06, 17.04, 17.189], [-13.129, 14.34, 17.074], [-12.402, 11.668, 17.066], [-18.366, 21.647, 17.057], [-17.556, 18.877, 17.151], [-16.648, 16.154, 16.97], [-15.76, 13.492, 16.96], [-21.877, 23.464, 16.945], [-21.012, 20.814, 17.06], [-20.215, 18.053, 17.086], [-19.265, 15.352, 17.006], [-24.411, 22.468, 17.107], [-23.505, 19.76, 17.16], [-22.795, 17.104, 16.985], [-15.794, 17.994, 19.207], [-14.929, 15.298, 19.207], [-14.064, 12.601, 19.207], [-13.199, 18.893, 19.207], [-19.253, 19.791, 19.207], [-18.388, 17.095, 19.207], [-17.523, 14.399, 19.207], [-16.658, 20.69, 19.207], [-22.712, 21.589, 19.207], [-21.847, 18.893, 19.207], [-20.983, 16.196, 19.207], [-20.118, 22.488, 19.207], [-12.334, 16.196, 19.207], [-24.442, 17.994, 19.207], [-23.577, 24.285, 19.207], [-14.929, 19.791, 21.245], [-14.064, 17.095, 21.245], [-13.199, 14.399, 21.245], [-12.334, 11.703, 21.245], [-18.388, 21.589, 21.245], [-17.523, 18.893, 21.245], [-16.658, 16.196, 21.245], [-15.794, 13.5, 21.245], [-21.847, 23.386, 21.245], [-20.983, 20.69, 21.245], [-20.118, 17.994, 21.245], [-19.253, 15.298, 21.245], [-24.442, 22.488, 21.245], [-23.577, 19.791, 21.245], [-22.712, 17.095, 21.245]]}, "work_of_adhesion_is_capped": "The calculated work to part is larger than the metal's own work of cohesion, so the work of adhesion is the latter. The work to part is the interface's, and a margin of under about 0.1 J/m² doesn't settle which would break first.", "notes_on_the_results": {"known_limit": "The work to part is the strained film's, while the metal's surface energy is the unstrained one. The contact angle, the cap on the work of adhesion and any interface energy therefore mix the two, and may be biased where the strain changes the film's area by over 5%, as it does in this cell. The size of that bias wasn't calculated. "}, "run_times": ["search of a film's placings with PET-MAD (150 atoms): 112 s on 16 vCPUs (AMD EPYC).", "r²SCAN+rVV10 relaxation of a slab, 5 runs (60 to 150 atoms): 30 to 613 s each on 16 vCPUs (AMD EPYC, Intel Xeon)."]}